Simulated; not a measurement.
{"formula": "SrRh2B2N", "space_group": "I4/mmm", "property": "relaxed structure and formation energy", "method": {"name": "r²SCAN", "program": "dft", "known_error": "On alloys and other crystals with few anions or none in our tests, it missed measured formation enthalpies by 0.05 eV per atom and volumes by 1.5% on average. Its competing phases and elements may have used any of our builds. Put on one zero, their energies agreed within 0.13 meV per atom in nine of ten, but about one magnetic run in fifty ended in another state."}, "notes": ["A learned potential took the relaxation's first steps, and DFT finished it. No distortion of lower symmetry was looked for, except any that an order of spins or orbitals brings, so the crystal may be unstable against one.", "The hull is built from a list of measured and predicted phases of these elements, in the same method. Most of those were relaxed by a learned potential and then loosely by DFT, which in a few left the potential's cell as it was.", "In our tests the cohesive energies of 22 transition metals missed by 0.4 eV per atom on average, and a compound carries its elements' errors in proportion.", "The states at the Fermi level are averaged over about 0.1 eV.", "The formation energy is relative to fcc Sr (ferromagnetic in r²SCAN, unlike the real metal; the moments lower that metal by about 8 meV per Sr atom), fcc Rh, α-rhombohedral B and N₂ molecules.", "Our list of phases has no other structure of this formula, so none was compared."], "structure": {"cell": {"a": 3.851, "c": 10.154}, "sites": [["Sr", "2a", 0, 0, 0], ["Rh", "4d", 0, 0.5, 0.25], ["B", "4e", 0, 0, 0.3588], ["N", "2b", 0, 0, 0.5]], "relaxed_in": "r²SCAN", "before_relaxation": {"source": "a calculated one, made by putting other elements into a structure from the Materials Project or the Crystallography Open Database and relaxing it with the learned potential PET-OMat", "space_group": "I4/mmm", "cell": {"a": 3.902, "c": 10.066}, "sites": [["Sr", "2a", 0, 0, 0], ["Rh", "4d", 0, 0.5, 0.25], ["B", "4e", 0, 0, 0.3571], ["N", "2b", 0, 0, 0.5]]}}, "values": {"formation_energy_eV_per_atom": -0.862, "energy_above_hull_meV_per_atom": 0, "cohesive_energy_eV_per_atom": 5.84, "band_gap_eV": 0.0, "states_at_fermi_level_per_eV_per_atom": 0.24, "unenhanced_sommerfeld_coefficient_mJ_per_K2_per_mol_of_atoms": 0.56, "density_g_per_cm3": 7.26, "volume_Å3_per_atom": 12.55, "magnetic_order": "none", "dimensions_of_bonding": 3, "is_polar": false, "nearest_neighbours_Å": {"B–N": 1.43, "Rh–B": 2.22, "Sr–N": 2.72}, "neighbours": {"Sr": "4 N at 2.72 Å [SrN₄ square]", "Rh": "4 B at 2.22 Å and 4 Rh at 2.72 Å [RhB₄ tetrahedron, angles 104 to 120°]", "B": "1 N at 1.43 Å and 4 Rh at 2.22 Å", "N": "2 B at 1.43 Å (180° apart) and 4 Sr at 2.72 Å"}, "shortest_distances_of_other_pairs_Å": {"Sr–Rh": 3.19, "Sr–Sr": 3.85}, "lowest_mixture_of_other_formulas": [{"formula": "SrRh3B2", "space_group": "P6/mmm", "share_of_atoms": 0.625, "formation_energy_eV_per_atom": -0.608, "structure_is_by_analogy": true}, {"formula": "Sr3B2N4", "space_group": "P2_12_12_1", "share_of_atoms": 0.188, "formation_energy_eV_per_atom": -1.288, "structure_is_from": "OQMD"}, {"formula": "BN", "space_group": "P6_3/mmc", "share_of_atoms": 0.167, "formation_energy_eV_per_atom": -1.379, "structure_is_from": "the Materials Project"}, {"formula": "Rh", "share_of_atoms": 0.021}], "energy_above_that_mixture_meV_per_atom": -11}, "notes_on_the_results": {"notes": ["Through its 4 N, Sr shares edges with 4 Sr, and corners with 4 Sr (Sr–N–Sr 180°). That count leaves out Rh and B.", "No lower state came from starting with parallel spins."]}, "run_times": {"relaxation_and_ground_state": ["The learned potential PET-MAD, first guess at the structure, which DFT may not use (6 atoms): 10 s on 4 vCPUs (AMD EPYC).", "r²SCAN single point, 5 runs (6 atoms): from 7 s (147 k-points, spin-polarised) to 10 s (512 k-points, spin-polarised, light settings) on 4 vCPUs, summing to 42 s.", "r²SCAN relaxation (6 atoms, 512 k-points, 4 steps): 11 s on 4 vCPUs (Intel Xeon).", "r²SCAN relaxation (6 atoms, 1,125 k-points, 4 steps): 8 s on 16 vCPUs (AMD EPYC).", "r²SCAN single point with band energies (6 atoms, 576 k-points, bands at 284 k-points): 12 s on 4 vCPUs (AMD EPYC).", "Together these used 7.1 vCPU-minutes."]}}